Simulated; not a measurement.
{"formula": "LaPt3AuB", "space_group": "P6/mmm", "property": "Bader charges", "method": {"name": "r²SCAN, with Bader's analysis of the density", "program": "our DFT code", "known_error": "In our tests on over 100 crystals, our DFT code's and VASP's mean charges of an element differed by 0.01 e in the median, and by about 0.3 e at most, in perchlorates, where our DFT code's match a calculation with all the electrons."}, "notes": ["Sites are numbered by element in the order of the structure's list, and are given only where an element's atoms differ by 0.05 e or more.", "A Bader charge is not an oxidation state: in a salt it's usually smaller, and in an alloy it also counts how the atoms share the space.", "Our own script averages the atoms' charges, and gives any maximum of the density on a bond between two like atoms of a non-metal or metalloid to those atoms.", "Electrons between the atoms, as in an electride, count as an atom's unless the density has a maximum there.", "The values leave out spin–orbit coupling."], "values": {"mean_charges_e": {"La": 1.73, "Pt": -0.54, "Au": -0.43, "B": 0.33}, "charges_of_unlike_sites_e": {"La1": 1.77, "La2": 1.69}, "mean_basin_volumes_Å3": {"La": 20.1, "Pt": 18.9, "Au": 20.0, "B": 6.2}}, "structure": {"cell": {"a": 5.567, "c": 7.672}, "sites": [["La", "1a", 0, 0, 0], ["La", "1b", 0, 0, 0.5], ["Pt", "6i", 0.5, 0, 0.3049], ["Au", "2c", "1/3", "2/3", 0], ["B", "2d", "1/3", "2/3", 0.5]], "relaxed_in": "r²SCAN", "starting_structure": "a calculated one, made by putting other elements into a structure from the Materials Project or the Crystallography Open Database and relaxing it with the learned potential PET-OMat"}, "ground_state": {"method": "r²SCAN", "program": "our DFT code", "energy_above_hull_meV_per_atom": 0, "magnetic_order": "none"}, "run_times": {"this_property": ["Our DFT code, r²SCAN single point with Bader charges (12 atoms, 567 k-points): 32 s on 4 vCPUs (AMD EPYC)."]}}